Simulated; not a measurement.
{"series": "exchange with a surface group, as the site's atoms change (reaction: Ga(CH₃)₃(g) + H* → Ga(CH₃)₂* + CH₄(g); crystal: Si; face: (001)-2×1; cover of the other sites: H)", "what_changes": "the site's atoms", "about": "These values are gathered from the members' own records, and the series may have further members that aren't given here. A pair of members is compared in the methods that have both. The methods disagree on it if two put it in opposite orders, each by more than any stated margin, and it's otherwise too close to tell if one is within that margin. Signs are counted likewise. A percentage is null where the mean size is within the margin. Agreement between methods doesn't show that they're right.", "quantities": [{"quantity": "the barrier from the lowest earlier minimum on the surface to the saddle, in eV", "methods_and_checks": ["Plane-wave PAW DFT on slabs in VASP 6.6.1, with no zero-point terms. A learned potential proposed the structures, r²SCAN+rVV10 converged them, and any other method is a single point on those. This sort of step hasn't been checked against measurements. Where 17 of our saddles' energies from the gas were set against experiments, mostly for small molecules on silicon and metals, r²SCAN+rVV10 was off by 0.38 eV on average (70% of their mean size), and too low in 16. On the same structures the error was 0.30 eV (55%) in rev-vdW-DF2, 0.28 eV (51%) in RPBE. These checks, and any counts of repeated searches, are from calculations in our DFT code, another code. On our DFT code's structures for 81 cases, VASP's barriers and energies differed from that code's by a mean 0.016 eV in r²SCAN+rVV10 (1.4% of their mean size), by 0.009 eV or less in HSE06-D3(BJ) and RPBE (under 1%), and by 0.031 eV in rev-vdW-DF2 (3%). In the 38 quickest of 64 cases that were repeated whole, r²SCAN+rVV10's values differed by a median 0.013 eV (1%). But three of those searches ended with another path or site, and had values up to fourfold, or 1.5 eV, apart. RPBE has no dispersion term, so can put a state that dispersion binds, as it does a large adsorbed molecule, far too high. The methods' agreement is therefore also counted without it. A value “on a cluster” is a hybrid's on the slab, corrected to the named method on a cluster that is cut from it, and so isn't independent of that hybrid's."], "members": [{"member": "at a surface Ge atom next to Ge", "r²SCAN+rVV10": 0.84, "CCSD(T) on a cluster": 1.09, "HSE06-D3(BJ)": 0.9, "rev-vdW-DF2": 0.8, "RPBE": 0.95, "ωB97M-V on a cluster": 1.15}, {"member": "at a surface Ge atom next to Si", "r²SCAN+rVV10": 0.84, "CCSD(T) on a cluster": 1.09, "HSE06-D3(BJ)": 0.9, "rev-vdW-DF2": 0.8, "RPBE": 0.98, "ωB97M-V on a cluster": 1.14}, {"member": "at a surface Si atom", "r²SCAN+rVV10": 1.03, "CCSD(T) on a cluster": 1.31, "HSE06-D3(BJ)": 1.09, "rev-vdW-DF2": 1.0, "RPBE": 1.18, "ωB97M-V on a cluster": 1.36}], "agreement": {"margin": 0.03, "all methods but CCSD(T) on a cluster and RPBE and ωB97M-V on a cluster": {"on_each_member's_sign": {"agree": 3, "disagree": 0}, "on_each_pair's_order": {"agree": 2, "disagree": 0, "too_close_to_tell": 1}}, "all methods": {"on_each_member's_sign": {"agree": 3, "disagree": 0}, "on_each_pair's_order": {"agree": 2, "disagree": 0, "too_close_to_tell": 1}}, "HSE06-D3(BJ) against r²SCAN+rVV10": {"on_each_member's_sign": {"agree": 3, "disagree": 0}, "on_each_pair's_order": {"agree": 2, "disagree": 0, "too_close_to_tell": 1}, "mean_difference": 0.06, "mean_absolute_difference_as_percent_of_the_mean_size": 6.6, "mean_absolute_difference_in_changes_between_members_as_percent_of_their_mean_size": 0.0}, "rev-vdW-DF2 against r²SCAN+rVV10": {"on_each_member's_sign": {"agree": 3, "disagree": 0}, "on_each_pair's_order": {"agree": 2, "disagree": 0, "too_close_to_tell": 1}, "mean_difference": -0.0367, "mean_absolute_difference_as_percent_of_the_mean_size": 4.1, "mean_absolute_difference_in_changes_between_members_as_percent_of_their_mean_size": 5.3}, "CCSD(T) on a cluster against r²SCAN+rVV10": {"on_each_member's_sign": {"agree": 3, "disagree": 0}, "on_each_pair's_order": {"agree": 2, "disagree": 0, "too_close_to_tell": 1}, "mean_difference": 0.26, "mean_absolute_difference_as_percent_of_the_mean_size": 28.8, "mean_absolute_difference_in_changes_between_members_as_percent_of_their_mean_size": 15.8}, "RPBE against r²SCAN+rVV10": {"on_each_member's_sign": {"agree": 3, "disagree": 0}, "on_each_pair's_order": {"agree": 2, "disagree": 0, "too_close_to_tell": 1}, "mean_difference": 0.133, "mean_absolute_difference_as_percent_of_the_mean_size": 14.8, "mean_absolute_difference_in_changes_between_members_as_percent_of_their_mean_size": 21.1}, "ωB97M-V on a cluster against r²SCAN+rVV10": {"on_each_member's_sign": {"agree": 3, "disagree": 0}, "on_each_pair's_order": {"agree": 2, "disagree": 0, "too_close_to_tell": 1}, "mean_difference": 0.313, "mean_absolute_difference_as_percent_of_the_mean_size": 34.7, "mean_absolute_difference_in_changes_between_members_as_percent_of_their_mean_size": 15.8}}}, {"quantity": "the largest rise on the whole way from the reactants to the products, any desorption included, in eV", "methods_and_checks": ["Plane-wave PAW DFT on slabs in VASP 6.6.1, with no zero-point terms. A learned potential proposed the structures, r²SCAN+rVV10 converged them, and any other method is a single point on those. This sort of step hasn't been checked against measurements. Where 17 of our saddles' energies from the gas were set against experiments, mostly for small molecules on silicon and metals, r²SCAN+rVV10 was off by 0.38 eV on average (70% of their mean size), and too low in 16. On the same structures the error was 0.30 eV (55%) in rev-vdW-DF2, 0.28 eV (51%) in RPBE. These checks, and any counts of repeated searches, are from calculations in our DFT code, another code. On our DFT code's structures for 81 cases, VASP's barriers and energies differed from that code's by a mean 0.016 eV in r²SCAN+rVV10 (1.4% of their mean size), by 0.009 eV or less in HSE06-D3(BJ) and RPBE (under 1%), and by 0.031 eV in rev-vdW-DF2 (3%). In the 38 quickest of 64 cases that were repeated whole, r²SCAN+rVV10's values differed by a median 0.013 eV (1%). But three of those searches ended with another path or site, and had values up to fourfold, or 1.5 eV, apart. RPBE has no dispersion term, so can put a state that dispersion binds, as it does a large adsorbed molecule, far too high. The methods' agreement is therefore also counted without it. A value “on a cluster” is a hybrid's on the slab, corrected to the named method on a cluster that is cut from it, and so isn't independent of that hybrid's."], "members": [{"member": "at a surface Ge atom next to Ge", "r²SCAN+rVV10": 0.84, "CCSD(T) on a cluster": 1.09, "HSE06-D3(BJ)": 0.9, "rev-vdW-DF2": 0.8, "RPBE": 1.22, "ωB97M-V on a cluster": 1.15}, {"member": "at a surface Ge atom next to Si", "r²SCAN+rVV10": 0.84, "CCSD(T) on a cluster": 1.09, "HSE06-D3(BJ)": 0.9, "rev-vdW-DF2": 0.8, "RPBE": 1.25, "ωB97M-V on a cluster": 1.14}, {"member": "at a surface Si atom", "r²SCAN+rVV10": 1.03, "CCSD(T) on a cluster": 1.31, "HSE06-D3(BJ)": 1.09, "rev-vdW-DF2": 1.0, "RPBE": 1.44, "ωB97M-V on a cluster": 1.36}], "agreement": {"margin": 0.03, "all methods but CCSD(T) on a cluster and RPBE and ωB97M-V on a cluster": {"on_each_member's_sign": {"agree": 3, "disagree": 0}, "on_each_pair's_order": {"agree": 2, "disagree": 0, "too_close_to_tell": 1}}, "all methods": {"on_each_member's_sign": {"agree": 3, "disagree": 0}, "on_each_pair's_order": {"agree": 2, "disagree": 0, "too_close_to_tell": 1}}, "HSE06-D3(BJ) against r²SCAN+rVV10": {"on_each_member's_sign": {"agree": 3, "disagree": 0}, "on_each_pair's_order": {"agree": 2, "disagree": 0, "too_close_to_tell": 1}, "mean_difference": 0.06, "mean_absolute_difference_as_percent_of_the_mean_size": 6.6, "mean_absolute_difference_in_changes_between_members_as_percent_of_their_mean_size": 0.0}, "rev-vdW-DF2 against r²SCAN+rVV10": {"on_each_member's_sign": {"agree": 3, "disagree": 0}, "on_each_pair's_order": {"agree": 2, "disagree": 0, "too_close_to_tell": 1}, "mean_difference": -0.0367, "mean_absolute_difference_as_percent_of_the_mean_size": 4.1, "mean_absolute_difference_in_changes_between_members_as_percent_of_their_mean_size": 5.3}, "CCSD(T) on a cluster against r²SCAN+rVV10": {"on_each_member's_sign": {"agree": 3, "disagree": 0}, "on_each_pair's_order": {"agree": 2, "disagree": 0, "too_close_to_tell": 1}, "mean_difference": 0.26, "mean_absolute_difference_as_percent_of_the_mean_size": 28.8, "mean_absolute_difference_in_changes_between_members_as_percent_of_their_mean_size": 15.8}, "RPBE against r²SCAN+rVV10": {"on_each_member's_sign": {"agree": 3, "disagree": 0}, "on_each_pair's_order": {"agree": 2, "disagree": 0, "too_close_to_tell": 1}, "mean_difference": 0.4, "mean_absolute_difference_as_percent_of_the_mean_size": 44.3, "mean_absolute_difference_in_changes_between_members_as_percent_of_their_mean_size": 15.8}, "ωB97M-V on a cluster against r²SCAN+rVV10": {"on_each_member's_sign": {"agree": 3, "disagree": 0}, "on_each_pair's_order": {"agree": 2, "disagree": 0, "too_close_to_tell": 1}, "mean_difference": 0.313, "mean_absolute_difference_as_percent_of_the_mean_size": 34.7, "mean_absolute_difference_in_changes_between_members_as_percent_of_their_mean_size": 15.8}}}, {"quantity": "the saddle's energy from the gas, in eV", "methods_and_checks": ["Plane-wave PAW DFT on slabs in VASP 6.6.1, with no zero-point terms. A learned potential proposed the structures, r²SCAN+rVV10 converged them, and any other method is a single point on those. This sort of step hasn't been checked against measurements. Where 17 of our saddles' energies from the gas were set against experiments, mostly for small molecules on silicon and metals, r²SCAN+rVV10 was off by 0.38 eV on average (70% of their mean size), and too low in 16. On the same structures the error was 0.30 eV (55%) in rev-vdW-DF2, 0.28 eV (51%) in RPBE. These checks, and any counts of repeated searches, are from calculations in our DFT code, another code. On our DFT code's structures for 81 cases, VASP's barriers and energies differed from that code's by a mean 0.016 eV in r²SCAN+rVV10 (1.4% of their mean size), by 0.009 eV or less in HSE06-D3(BJ) and RPBE (under 1%), and by 0.031 eV in rev-vdW-DF2 (3%). In the 38 quickest of 64 cases that were repeated whole, r²SCAN+rVV10's values differed by a median 0.013 eV (1%). But three of those searches ended with another path or site, and had values up to fourfold, or 1.5 eV, apart. RPBE has no dispersion term, so can put a state that dispersion binds, as it does a large adsorbed molecule, far too high. The methods' agreement is therefore also counted without it. A value “on a cluster” is a hybrid's on the slab, corrected to the named method on a cluster that is cut from it, and so isn't independent of that hybrid's."], "members": [{"member": "at a surface Ge atom next to Ge", "r²SCAN+rVV10": 0.37, "CCSD(T) on a cluster": 0.59, "HSE06-D3(BJ)": 0.36, "rev-vdW-DF2": 0.37, "RPBE": 1.22, "ωB97M-V on a cluster": 0.66}, {"member": "at a surface Ge atom next to Si", "r²SCAN+rVV10": 0.37, "CCSD(T) on a cluster": 0.58, "HSE06-D3(BJ)": 0.36, "rev-vdW-DF2": 0.37, "RPBE": 1.25, "ωB97M-V on a cluster": 0.66}, {"member": "at a surface Si atom", "r²SCAN+rVV10": 0.58, "CCSD(T) on a cluster": 0.8, "HSE06-D3(BJ)": 0.54, "rev-vdW-DF2": 0.56, "RPBE": 1.44, "ωB97M-V on a cluster": 0.87}], "agreement": {"margin": 0.03, "all methods but CCSD(T) on a cluster and RPBE and ωB97M-V on a cluster": {"on_each_member's_sign": {"agree": 3, "disagree": 0}, "on_each_pair's_order": {"agree": 2, "disagree": 0, "too_close_to_tell": 1}}, "all methods": {"on_each_member's_sign": {"agree": 3, "disagree": 0}, "on_each_pair's_order": {"agree": 2, "disagree": 0, "too_close_to_tell": 1}}, "HSE06-D3(BJ) against r²SCAN+rVV10": {"on_each_member's_sign": {"agree": 3, "disagree": 0}, "on_each_pair's_order": {"agree": 2, "disagree": 0, "too_close_to_tell": 1}, "mean_difference": -0.02, "mean_absolute_difference_as_percent_of_the_mean_size": 4.5, "mean_absolute_difference_in_changes_between_members_as_percent_of_their_mean_size": 14.3}, "rev-vdW-DF2 against r²SCAN+rVV10": {"on_each_member's_sign": {"agree": 3, "disagree": 0}, "on_each_pair's_order": {"agree": 2, "disagree": 0, "too_close_to_tell": 1}, "mean_difference": -0.00667, "mean_absolute_difference_as_percent_of_the_mean_size": 1.5, "mean_absolute_difference_in_changes_between_members_as_percent_of_their_mean_size": 9.5}, "CCSD(T) on a cluster against r²SCAN+rVV10": {"on_each_member's_sign": {"agree": 3, "disagree": 0}, "on_each_pair's_order": {"agree": 2, "disagree": 0, "too_close_to_tell": 1}, "mean_difference": 0.217, "mean_absolute_difference_as_percent_of_the_mean_size": 49.2, "mean_absolute_difference_in_changes_between_members_as_percent_of_their_mean_size": 4.8}, "RPBE against r²SCAN+rVV10": {"on_each_member's_sign": {"agree": 3, "disagree": 0}, "on_each_pair's_order": {"agree": 2, "disagree": 0, "too_close_to_tell": 1}, "mean_difference": 0.863, "mean_absolute_difference_as_percent_of_the_mean_size": 196.2, "mean_absolute_difference_in_changes_between_members_as_percent_of_their_mean_size": 14.3}, "ωB97M-V on a cluster against r²SCAN+rVV10": {"on_each_member's_sign": {"agree": 3, "disagree": 0}, "on_each_pair's_order": {"agree": 2, "disagree": 0, "too_close_to_tell": 1}, "mean_difference": 0.29, "mean_absolute_difference_as_percent_of_the_mean_size": 65.9, "mean_absolute_difference_in_changes_between_members_as_percent_of_their_mean_size": 0.0}}}, {"quantity": "the adsorption energy, in eV", "methods_and_checks": ["Plane-wave PAW DFT on slabs in VASP 6.6.1, with no zero-point terms. A learned potential proposed the structures, r²SCAN+rVV10 converged them, and any other method is a single point on those. This sort of step hasn't been checked against measurements. Where 17 of our saddles' energies from the gas were set against experiments, mostly for small molecules on silicon and metals, r²SCAN+rVV10 was off by 0.38 eV on average (70% of their mean size), and too low in 16. On the same structures the error was 0.30 eV (55%) in rev-vdW-DF2, 0.28 eV (51%) in RPBE. These checks, and any counts of repeated searches, are from calculations in our DFT code, another code. On our DFT code's structures for 81 cases, VASP's barriers and energies differed from that code's by a mean 0.016 eV in r²SCAN+rVV10 (1.4% of their mean size), by 0.009 eV or less in HSE06-D3(BJ) and RPBE (under 1%), and by 0.031 eV in rev-vdW-DF2 (3%). In the 38 quickest of 64 cases that were repeated whole, r²SCAN+rVV10's values differed by a median 0.013 eV (1%). But three of those searches ended with another path or site, and had values up to fourfold, or 1.5 eV, apart. RPBE has no dispersion term, so can put a state that dispersion binds, as it does a large adsorbed molecule, far too high. The methods' agreement is therefore also counted without it. A value “on a cluster” is a hybrid's on the slab, corrected to the named method on a cluster that is cut from it, and so isn't independent of that hybrid's."], "members": [{"member": "at a surface Ge atom next to Ge", "r²SCAN+rVV10": -0.46, "CCSD(T) on a cluster": -0.51, "HSE06-D3(BJ)": -0.54, "rev-vdW-DF2": -0.43, "RPBE": 0.28, "ωB97M-V on a cluster": -0.48}, {"member": "at a surface Ge atom next to Si", "r²SCAN+rVV10": -0.46, "CCSD(T) on a cluster": -0.51, "HSE06-D3(BJ)": -0.54, "rev-vdW-DF2": -0.44, "RPBE": 0.27, "ωB97M-V on a cluster": -0.48}, {"member": "at a surface Si atom", "r²SCAN+rVV10": -0.45, "CCSD(T) on a cluster": -0.51, "HSE06-D3(BJ)": -0.54, "rev-vdW-DF2": -0.44, "RPBE": 0.26, "ωB97M-V on a cluster": -0.49}], "agreement": {"margin": 0.03, "all methods but CCSD(T) on a cluster and RPBE and ωB97M-V on a cluster": {"on_each_member's_sign": {"agree": 3, "disagree": 0}, "on_each_pair's_order": {"agree": 0, "disagree": 0, "too_close_to_tell": 3}}, "all methods": {"on_each_member's_sign": {"agree": 0, "disagree": 3}, "on_each_pair's_order": {"agree": 0, "disagree": 0, "too_close_to_tell": 3}}, "HSE06-D3(BJ) against r²SCAN+rVV10": {"on_each_member's_sign": {"agree": 3, "disagree": 0}, "on_each_pair's_order": {"agree": 0, "disagree": 0, "too_close_to_tell": 3}, "mean_difference": -0.0833, "mean_absolute_difference_as_percent_of_the_mean_size": 18.2, "mean_absolute_difference_in_changes_between_members_as_percent_of_their_mean_size": null}, "rev-vdW-DF2 against r²SCAN+rVV10": {"on_each_member's_sign": {"agree": 3, "disagree": 0}, "on_each_pair's_order": {"agree": 0, "disagree": 0, "too_close_to_tell": 3}, "mean_difference": 0.02, "mean_absolute_difference_as_percent_of_the_mean_size": 4.4, "mean_absolute_difference_in_changes_between_members_as_percent_of_their_mean_size": null}, "CCSD(T) on a cluster against r²SCAN+rVV10": {"on_each_member's_sign": {"agree": 3, "disagree": 0}, "on_each_pair's_order": {"agree": 0, "disagree": 0, "too_close_to_tell": 3}, "mean_difference": -0.0533, "mean_absolute_difference_as_percent_of_the_mean_size": 11.7, "mean_absolute_difference_in_changes_between_members_as_percent_of_their_mean_size": null}, "RPBE against r²SCAN+rVV10": {"on_each_member's_sign": {"agree": 0, "disagree": 3}, "on_each_pair's_order": {"agree": 0, "disagree": 0, "too_close_to_tell": 3}, "mean_difference": 0.727, "mean_absolute_difference_as_percent_of_the_mean_size": 159.1, "mean_absolute_difference_in_changes_between_members_as_percent_of_their_mean_size": null}, "ωB97M-V on a cluster against r²SCAN+rVV10": {"on_each_member's_sign": {"agree": 3, "disagree": 0}, "on_each_pair's_order": {"agree": 0, "disagree": 0, "too_close_to_tell": 3}, "mean_difference": -0.0267, "mean_absolute_difference_as_percent_of_the_mean_size": 5.8, "mean_absolute_difference_in_changes_between_members_as_percent_of_their_mean_size": null}}}, {"quantity": "the reaction energy, in eV", "methods_and_checks": ["Plane-wave PAW DFT on slabs in VASP 6.6.1, with no zero-point terms. A learned potential proposed the structures, r²SCAN+rVV10 converged them, and any other method is a single point on those. This sort of step hasn't been checked against measurements. Where 17 of our saddles' energies from the gas were set against experiments, mostly for small molecules on silicon and metals, r²SCAN+rVV10 was off by 0.38 eV on average (70% of their mean size), and too low in 16. On the same structures the error was 0.30 eV (55%) in rev-vdW-DF2, 0.28 eV (51%) in RPBE. These checks, and any counts of repeated searches, are from calculations in our DFT code, another code. On our DFT code's structures for 81 cases, VASP's barriers and energies differed from that code's by a mean 0.016 eV in r²SCAN+rVV10 (1.4% of their mean size), by 0.009 eV or less in HSE06-D3(BJ) and RPBE (under 1%), and by 0.031 eV in rev-vdW-DF2 (3%). In the 38 quickest of 64 cases that were repeated whole, r²SCAN+rVV10's values differed by a median 0.013 eV (1%). But three of those searches ended with another path or site, and had values up to fourfold, or 1.5 eV, apart. RPBE has no dispersion term, so can put a state that dispersion binds, as it does a large adsorbed molecule, far too high. The methods' agreement is therefore also counted without it. A value “on a cluster” is a hybrid's on the slab, corrected to the named method on a cluster that is cut from it, and so isn't independent of that hybrid's."], "members": [{"member": "at a surface Ge atom next to Ge", "r²SCAN+rVV10": -1.15, "CCSD(T) on a cluster": -1.19, "HSE06-D3(BJ)": -1.26, "rev-vdW-DF2": -1.15, "RPBE": -0.82, "ωB97M-V on a cluster": -1.14}, {"member": "at a surface Ge atom next to Si", "r²SCAN+rVV10": -1.14, "CCSD(T) on a cluster": -1.19, "HSE06-D3(BJ)": -1.25, "rev-vdW-DF2": -1.15, "RPBE": -0.81, "ωB97M-V on a cluster": -1.14}, {"member": "at a surface Si atom", "r²SCAN+rVV10": -0.94, "CCSD(T) on a cluster": -0.96, "HSE06-D3(BJ)": -1.07, "rev-vdW-DF2": -0.95, "RPBE": -0.62, "ωB97M-V on a cluster": -0.92}], "agreement": {"margin": 0.03, "all methods but CCSD(T) on a cluster and RPBE and ωB97M-V on a cluster": {"on_each_member's_sign": {"agree": 3, "disagree": 0}, "on_each_pair's_order": {"agree": 2, "disagree": 0, "too_close_to_tell": 1}}, "all methods": {"on_each_member's_sign": {"agree": 3, "disagree": 0}, "on_each_pair's_order": {"agree": 2, "disagree": 0, "too_close_to_tell": 1}}, "HSE06-D3(BJ) against r²SCAN+rVV10": {"on_each_member's_sign": {"agree": 3, "disagree": 0}, "on_each_pair's_order": {"agree": 2, "disagree": 0, "too_close_to_tell": 1}, "mean_difference": -0.117, "mean_absolute_difference_as_percent_of_the_mean_size": 10.8, "mean_absolute_difference_in_changes_between_members_as_percent_of_their_mean_size": 9.5}, "rev-vdW-DF2 against r²SCAN+rVV10": {"on_each_member's_sign": {"agree": 3, "disagree": 0}, "on_each_pair's_order": {"agree": 2, "disagree": 0, "too_close_to_tell": 1}, "mean_difference": -0.00667, "mean_absolute_difference_as_percent_of_the_mean_size": 0.6, "mean_absolute_difference_in_changes_between_members_as_percent_of_their_mean_size": 4.8}, "CCSD(T) on a cluster against r²SCAN+rVV10": {"on_each_member's_sign": {"agree": 3, "disagree": 0}, "on_each_pair's_order": {"agree": 2, "disagree": 0, "too_close_to_tell": 1}, "mean_difference": -0.0367, "mean_absolute_difference_as_percent_of_the_mean_size": 3.4, "mean_absolute_difference_in_changes_between_members_as_percent_of_their_mean_size": 14.3}, "RPBE against r²SCAN+rVV10": {"on_each_member's_sign": {"agree": 3, "disagree": 0}, "on_each_pair's_order": {"agree": 2, "disagree": 0, "too_close_to_tell": 1}, "mean_difference": 0.327, "mean_absolute_difference_as_percent_of_the_mean_size": 30.3, "mean_absolute_difference_in_changes_between_members_as_percent_of_their_mean_size": 4.8}, "ωB97M-V on a cluster against r²SCAN+rVV10": {"on_each_member's_sign": {"agree": 3, "disagree": 0}, "on_each_pair's_order": {"agree": 2, "disagree": 0, "too_close_to_tell": 1}, "mean_difference": 0.01, "mean_absolute_difference_as_percent_of_the_mean_size": 0.9, "mean_absolute_difference_in_changes_between_members_as_percent_of_their_mean_size": 9.5}}}]}